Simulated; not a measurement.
{"formula": "Gd", "space_group": "R-3m", "property": "altermagnetism and spin splitting", "method": {"name": "r²SCAN", "program": "dft", "known_error": "Its classing of a given order agreed with a second analysis for all 137 antiferromagnets in our tests, so it is as sure as the calculated order and structure."}, "notes": ["The remaining notes are on the crystal's structure and ground state.", "A real form can lie above another if it is made at high pressure or temperature. DFT can also misrank two forms, as r²SCAN puts rutile above anatase, and hcp Co above bcc.", "r²SCAN can choose the wrong magnetic order in a metal."], "caution": "The crystal's structure or ground state is in some doubt; see the notes after the results.", "values": {"is_altermagnet": false, "largest_spin_moment_within_a_sphere_μB": 7.71}, "measured": ["Measured on Gd (P63/mmc): ordered moment 6.44 μB (single crystal, for Gd, local 4f moment by spin density integration, below saturation at unstated measurement temperature, excludes conduction electron polarization, polarized neutron diffraction).", "Measured on Gd (phase not stated): ordered moment 7 μB (for Gd, 4.2 K, neutron diffraction)."], "structure": {"cell": {"a": 3.665, "c": 26.536}, "sites": [["Gd", "3a", 0, 0, 0], ["Gd", "6c", 0, 0, 0.2231]], "relaxed_in": "r²SCAN", "starting_structure": "a calculated one from the Materials Project"}, "ground_state": {"method": "r²SCAN", "program": "dft", "energy_above_hull_meV_per_atom": 21, "magnetic_order": "antiferromagnetic"}, "notes_on_the_results": {"notes": ["In the calculated order, spins are parallel out to 3.61 Å, and opposed in 1/3 of the Gd2–Gd2 pairs at 3.67 Å and in none of the Gd1–Gd2 pairs at 5.14 Å. An element's sites are numbered as they come in the structure. The real crystal's pattern can be another.", "It isn't an altermagnet, since a translation takes one spin's atoms to the other's, which makes the two spins' bands the same at every k-point. None of the orders that were searched is one.", "The remaining notes are on the crystal's structure and ground state.", "Another structure of this formula, a measured one (COD 9010991) in space group P6_3/mmc, lies 21 meV per atom below the crystal.", "A non-collinear magnetic order, of which none was calculated, is likely to be lower."]}}